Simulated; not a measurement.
{"formula": "PtGa3", "space_group": "Cmcm", "property": "relaxed structure and formation energy", "method": {"name": "r²SCAN", "program": "our DFT code", "known_error": "On alloys and other crystals with few anions or none in our tests, it missed measured formation enthalpies by 0.05 eV per atom and volumes by 1.5% on average. Its competing phases and elements may have used any of our builds. Put on one zero, their energies agreed within 0.13 meV per atom in nine of ten, but about one magnetic run in fifty ended in another state."}, "notes": ["A learned potential took the relaxation's first steps, and DFT finished it. No distortion of lower symmetry was looked for, except any that an order of spins or orbitals brings, so the crystal may be unstable against one.", "The values with spin–orbit coupling rest on a further run, with no atom moved. All the others leave it out. In our tests on six compounds, our DFT code and VASP differed by 0.01 eV per atom on average in the coupling's effect on the formation energy.", "The hull is built from a list of measured and predicted phases of these elements, in the same method. Most of those were relaxed by a learned potential and then loosely by DFT, which in a few left the potential's cell as it was.", "In our tests the cohesive energies of 22 transition metals missed by 0.4 eV per atom on average, and a compound carries its elements' errors in proportion.", "The states at the Fermi level are averaged over about 0.1 eV.", "A label such as Ga1 counts that element's sites, in the structure's order.", "The formation energy is relative to fcc Pt and α-Ga."], "structure": {"cell": {"a": 3.754, "b": 8.753, "c": 8.113}, "sites": [["Pt", "4c", 0, 0.2112, 0.25], ["Ga", "4c", 0, 0.9219, 0.25], ["Ga", "8f", 0, 0.3624, 0.5391]], "relaxed_in": "r²SCAN", "before_relaxation": {"source": "a calculated one from the Alexandria database", "space_group": "Cmcm", "cell": {"a": 3.759, "b": 8.921, "c": 8.206}, "sites": [["Pt", "4c", 0, 0.2142, 0.25], ["Ga", "4c", 0, 0.9259, 0.25], ["Ga", "8f", 0, 0.3637, 0.5396]]}}, "values": {"formation_energy_eV_per_atom": -0.446, "energy_above_hull_meV_per_atom": 30, "cohesive_energy_eV_per_atom": 4.0, "band_gap_eV": 0.0, "states_at_fermi_level_per_eV_per_atom": 0.24, "unenhanced_sommerfeld_coefficient_mJ_per_K2_per_mol_of_atoms": 0.57, "density_g_per_cm3": 10.07, "volume_Å3_per_atom": 16.66, "magnetic_order": "none", "formation_energy_with_spin_orbit_eV_per_atom": -0.435, "band_gap_with_spin_orbit_eV": 0.0, "states_at_fermi_level_with_spin_orbit_per_eV_per_atom": 0.25, "dimensions_of_bonding": 3, "is_polar": false, "nearest_neighbours_Å": {"Ga–Ga": 2.49, "Pt–Ga": 2.53}, "neighbours": {"Pt": "9 Ga at 2.53 to 2.69 Å", "Ga1": "3 Pt (1 at 2.53 and 2 at 2.63 Å) and 10 Ga (2 at 3.02, 4 at 3.05 and 4 at 3.16 Å)", "Ga2": "8 Ga (1 at 2.49 and 7 at 2.79 to 3.16 Å) and 3 Pt (2 at 2.62 and 1 at 2.69 Å)"}, "shortest_distances_of_other_pairs_Å": {"Pt–Pt": 3.75}, "lowest_mixture_of_other_formulas": [{"formula": "PtGa5", "space_group": "P2_1/m", "share_of_atoms": 0.5, "formation_energy_eV_per_atom": -0.323, "structure_is_from": "the Materials Project"}, {"formula": "PtGa2", "space_group": "Fm-3m", "share_of_atoms": 0.5, "formation_energy_eV_per_atom": -0.63, "structure_is_from": "the Materials Project"}], "energy_above_that_mixture_meV_per_atom": 30}, "notes_on_the_results": {"notes": ["Learned potentials relaxed some other structures of this formula and put them higher, and DFT didn't calculate them. The nearest are in space groups Fm-3m and Pm-3m, and are estimated to lie about 320 and 340 meV per atom higher.", "The relaxed crystal is itself among the listed phases, one from Alexandria.", "No moments survive from a start with parallel spins."]}, "run_times": {"relaxation_and_ground_state": ["The learned potential PET-MAD, first guess at the structure, which DFT may not use (8 atoms): 14 s on 4 vCPUs (AMD EPYC).", "Our DFT code, r²SCAN single point, 4 runs (8 atoms): from 9 s (240 k-points, light settings) to 21 s (648 k-points) on 4 vCPUs (AMD EPYC), summing to 54 s.", "Our DFT code, r²SCAN relaxation, 2 runs (8 atoms): 11 s (320 k-points, 7 steps) and 16 s (648 k-points, 4 steps) on 16 vCPUs (AMD EPYC).", "Our DFT code, r²SCAN single point with band energies (8 atoms, 384 k-points, bands at 292 k-points): 9 s on 16 vCPUs (AMD EPYC).", "Our DFT code, r²SCAN single point with density of states (8 atoms, 144 k-points, 1,152-point k-mesh for the density of states): 20 s on 4 vCPUs (AMD EPYC).", "Our DFT code, r²SCAN+SOC single point with density of states (8 atoms, 144 k-points, 1,152-point k-mesh for the density of states): 29 s on 16 vCPUs (AMD EPYC).", "Together these used 23 vCPU-minutes."]}}